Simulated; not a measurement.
{"formula": "CaAuAs", "space_group": "P6_3/mmc", "property": "band gap", "method": {"name": "HSE06, without phonons or spin–orbit coupling, but for the values that name the coupling", "program": "dft", "known_error": "In our tests HSE06 closed several narrow gaps, of up to 0.3 eV, and an optical one of 0.75 eV. A zero can also be false where the real crystal has a lower symmetry."}, "values": {"band_gap_eV": 0.0, "band_gap_with_spin_orbit_eV": 0.0}, "structure": {"cell": {"a": 4.411, "c": 7.968}, "sites": [["Ca", "2a", 0, 0, 0], ["Au", "2c", "1/3", "2/3", 0.25], ["As", "2d", "1/3", "2/3", 0.75]], "relaxed_in": "r²SCAN", "starting_structure": "a calculated one from the Alexandria database"}, "ground_state": {"method": "r²SCAN", "program": "dft", "energy_above_hull_meV_per_atom": 0, "band_gap_eV": 0.0, "band_gap_with_spin_orbit_eV": 0.0, "magnetic_order": "none"}, "notes_on_the_results": {"notes": ["The valence and conduction bands overlap, by at least 0.35 eV.", "When HSE06 is made self-consistent with spin–orbit coupling, any gap is still under 0.05 eV.", "The remaining notes are on the crystal's structure and ground state.", "The crystal's relaxation began in space group P6_3mc with 6 atoms in the primitive cell, and ended within 0.03 Å of the higher symmetry of space group P6_3/mmc."]}, "run_times": {"this_property": ["HSE06 single point with band energies (6 atoms, 144 k-points, bands at 5 k-points): 99 s on 16 vCPUs (AMD EPYC).", "HSE06+SOC single point with band energies (6 atoms, 144 k-points, bands at 2 k-points): 3.3 min on 16 vCPUs (AMD EPYC).", "Together these used 80 vCPU-minutes."]}}